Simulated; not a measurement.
{"formula": "Ba2OSe", "space_group": "Pnma", "property": "band gap", "method": {"name": "HSE06, without phonons or spin–orbit coupling, but for the values that name the coupling", "program": "dft", "known_error": "In our tests on 150 semiconductors to which it gave 1 to 4 eV, HSE06 missed the measured gap by 0.3 eV on average, and was up to about 1 eV too narrow in ionic ones."}, "caution": "The crystal's structure or ground state is in some doubt; see the notes after the results.", "structure": {"cell": {"a": 6.814, "b": 4.415, "c": 16.91}, "sites": [["Ba", "4c", 0.1522, 0.25, 0.1927], ["Ba", "4c", 0.2626, 0.25, 0.9195], ["O", "4c", 0.2923, 0.25, 0.3306], ["Se", "4c", 0.2459, 0.25, 0.5691]], "relaxed_in": "r²SCAN+rVV10", "starting_structure": "a calculated one from the Open Quantum Materials Database"}, "values": {"band_gap_eV": 2.98, "gap_type": "direct", "valence_top_at": "Γ", "conduction_bottom_at": "Γ", "least_direct_gap_eV": 2.98, "band_gap_with_spin_orbit_eV": 2.96}, "ground_state": {"method": "r²SCAN+rVV10", "program": "dft", "energy_above_hull_meV_per_atom": 143, "band_gap_eV": 2.29, "magnetic_order": "none"}, "notes_on_the_results": {"notes": ["The gap with spin–orbit coupling is HSE06's, less the 0.02 eV that the coupling takes from the gap in r²SCAN on this structure.", "The remaining notes are on the crystal's structure and ground state.", "Another structure of this formula, one built by analogy with a form of Ba₂OTe, in space group P4/nmm, lies 114 meV per atom below the crystal."]}, "run_times": {"this_property": ["HSE06 single point with band energies (16 atoms, 30 k-points, bands at 8 k-points): 25 s on 32 vCPUs (Intel Xeon).", "r²SCAN single point, 2 runs (16 atoms): 22 s (84 k-points) and 33 s (24 k-points) on 4 vCPUs (Intel Xeon).", "r²SCAN single point with band energies (16 atoms, 24 k-points, bands at 42 k-points): 14 s on 16 vCPUs (Intel Xeon).", "r²SCAN single point with band energies, 2 runs (16 atoms, 24 k-points): 18 s (bands at 6 k-points) and 53 s (bands at 15 k-points) on 4 vCPUs (Intel Xeon).", "r²SCAN+SOC single point with band energies (16 atoms, 24 k-points, with a search for the band edges over many further k-points): 35 s on 16 vCPUs (Intel Xeon).", "Together these used 35 vCPU-minutes.", "Of these, the runs added for a study of the band edges with spin–orbit coupling (methods run: r²SCAN, r²SCAN+SOC) used 21 vCPU-minutes.", "A calculation may also rest on runs that weren't added for it."]}}